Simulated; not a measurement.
{"title": "HF replacing NH₂ on (*N)₂(*NH)Si(NH₂), on amorphous Si₃N₄ with 4.3 NH₂ and 4.3 NH per nm², at site 2", "sort": "exchange of an end group", "process": "chemical etching, by neutral molecules or atoms in a vacuum, with no ions, light or solvent", "equation": "(*N)₂(*NH)Si(NH₂) + HF(g) → (*N)₂(*NH)SiF + NH₃(g)", "notation": "A star marks an atom that is bound to the rest of the solid, a dot a dangling bond, and (g) one molecule or atom in the gas.", "surface": "amorphous Si₃N₄ with 4.3 NH₂ and 4.3 NH per nm². The values are those of this slab's site 2 alone, and a glass's other sites can differ widely, even with the same formula.", "molecules": ["HF, hydrogen fluoride"], "series": [{"series": "A molecule breaks one of a surface atom's bonds (the proton's relay: none; the surface: amorphous Si₃N₄ with 4.3 NH₂ and 4.3 NH per nm²; the site: 2; the bond: to NH₂; the atom's end groups: (NH₂); the atom's bonds to the solid: 3)", "what_changes": "the etchant", "here": "HF"}, {"series": "A molecule breaks one of a surface atom's bonds (the etchant: HF; the surface: amorphous Si₃N₄ with 4.3 NH₂ and 4.3 NH per nm²; the site: 2; the bond: to NH₂; the atom's end groups: (NH₂); the atom's bonds to the solid: 3)", "what_changes": "the proton's relay", "here": "none"}, {"series": "A molecule breaks one of a surface atom's bonds (the etchant: HF; the proton's relay: none; the atom's end groups: (NH₂); the atom's bonds to the solid: 3; the kind of bond: an end group's)", "what_changes": "the surface and its site", "here": "amorphous Si₃N₄ with 4.3 NH₂ and 4.3 NH per nm²; site 2; (*N)₂(*NH)Si(NH₂); bond to NH₂"}], "method": {"slab": "The slab was cut from a glass that learned NEP potentials quenched from the melt, and that r²SCAN+rVV10 relaxed to zero stress. Its lower part is held, and the cut bonds there are capped with H. The learned PET-MAD-S 1.6 annealed both the glass and the slab's top, and r²SCAN+rVV10 then chose among several forms. For this record DFT relaxed all but the 39 held atoms of the slab's 105 (Si₃₁N₄₆H₂₈), in a periodic cell of 10.73 by 10.87 Å at 87° (1.16 nm²) that is 25 Å high. The cell's sides and the held atoms' places were set beforehand, with our DFT code, another plane-wave PAW code.", "dft": "Plane-wave PAW DFT in VASP 6.6.1, with a cutoff of 500 eV, the Γ point alone, Gaussian smearing of 0.01 eV and a dipole correction. Each gas is one molecule in a box, at the same cutoff. The PAW datasets are VASP's F_GW_new, H_GW, N_GW_new and Si, whose projectors are applied in real space on slabs. Structures were converged on r²SCAN+rVV10's own forces, to 0.03 eV/Å unless a doubt says otherwise, by our optimiser, in which a learned potential only chooses the next point. Each energy is then a single point from a fresh start, with its total moment held at a whole number. Where a closed shell on a slab had orbitals that polarise easily, or a narrow gap, a start with opposed moments was tried too, and a triplet if that won, if the gap was narrow or, in r²SCAN+rVV10, if one atom had filled and empty levels close together. A molecule with a small gap was tried at other total moments. Other methods began from r²SCAN+rVV10's moments, and on a slab kept an open shell's total. The lowest state is given, and that search can miss a lower one. The values in HSE06-D3(BJ), rev-vdW-DF2 and RPBE are such single points on r²SCAN+rVV10's structures, and not those methods' own minima or saddles. RPBE has no dispersion term, so can put a state that dispersion binds, as it does a large adsorbed molecule, far too high. Short launches in RPBE start each run, seed its spins, and print the charges of r²SCAN+rVV10's orbitals, which they then hold still. Their energies and forces, of which VASP can warn, aren't used. HSE06's exact exchange is on VASP's coarser grid (PRECFOCK = Fast), which by an estimate puts about 1% of such cases off by 0.02 to 0.05 eV, or over 10% of a small value.", "search": "Paths were searched with the potential PET-MAD (PET-MAD-S 1.6, learned from r²SCAN without spin), with D3(BJ) added. From 1 choice of reacting atoms it relaxed 154 poses with the bonds half made, tried to climb from 6 of them to saddles, and drove the bonds from 42 other starts, and found 4 paths, repeats included. 4 of the lowest paths were then tried in DFT. The record gives one that runs downhill from the gas if there is one, and otherwise the lowest, preferring those without side reactions. Each saddle has a negative curvature in DFT, and was followed down on both sides. A lower path, or another reaction altogether, may exist. Any barrier between the gas and the path's start wasn't searched for in DFT. Beside those counts, a second search from 24 new starts, with another learned potential, offered DFT no further path. The lowest product was also sought by a second search, from new starts. Adsorbed forms were then sought again, by 113 relaxations on PET-MAD, this time also keeping those in which a proton passes to a base. Some began on the nearby NH₂ groups, which was only tried for hydrogen halides. DFT relaxed 4 of the new forms, which gave the adsorbed complex.", "zero_point_terms": "They are harmonic, from the vibrations of 10 atoms at and around the reacting bonds, with all the others held. DFT's are from central differences of 0.03 Å, which soften the turning of an X–H, so that a free H₂'s or HF's reads up to about 200i cm⁻¹. "}, "known_errors": ["Where 17 saddles from the same search were set against experiments, mostly for small molecules on silicon and metals, r²SCAN+rVV10's energy from the gas was off by 0.38 eV on average (70% of their mean size), and too low in 16. Against seven measured activation energies of eliminations from silanes, halodisilanes and germanes in the gas, r²SCAN+rVV10 with zero-point terms was off by 0.18 eV on average (8%), and missed our mark on the changes between like reactions (0.28 eV off, or about 100% of their mean size). On those molecules ωB97M-V (7%) and CCSD(T) (5%) met our marks. The highest step of one atom's removal didn't predict the measured activation energies of eight whole etches of Si and SiO₂, and missed our mark. Three of those, all by halogens or their atoms, had a stage for which no path to a stable product was found, and the other five were off by 0.8 eV on average (about 80%). These checks, and any counts of repeated searches, are from calculations in our DFT code, another code. The quickest 26 of 28 steps that were searched afresh in both codes had the same sort of outcome, though in one a search found only a part of the path. Their r²SCAN+rVV10 barriers and other energies differed by a mean 0.018 eV (under 2%), and by at most 0.05 eV but for two reaction energies (0.13 and 0.28 eV), whose searches probably found different products. The other 2 weren't compared.", "In a random 44 steps with a whole barrier, a harder search from another seed moved that by a mean 0.04 eV (3%), and lowered no highest saddle by over 0.05 eV, but in two it found only a barrier 0.3 or 0.5 eV (5 or 48%) higher. Of eight with a partial or stray path, it lowered one by 1.05 eV (75% of those barriers' mean). Of 11 with no barrier, it gave a saddle in one. ", "Energies are electronic ones, extrapolated to no smearing, with no zero-point, thermal or entropy terms and no spin–orbit coupling. They hold for this slab and coverage, and the slab's size wasn't varied for this case.", "A lower adsorbed form may still lie nearby. "], "doubts": ["This is one patch of 1.2 nm² of one glass, whose sites differ from each other and from other patches'. Its top has tetrahedra that share an edge, which may be unusually reactive.", "Some of these results are doubtful; see the notes after them."], "reacting_bonds": {"mechanism_searched": "The reacting Si atom gains F, and the N atom from which it parts gains H.", "site_and_mechanism": "directly", "bonds_to_form": ["Si62–F106", "N94–H107"], "bonds_to_break": ["F106–H107", "Si62–N94"]}, "outcome": "Two saddles were found on the path.", "values": [{"quantity": "barrier", "definition": "The energy of saddle 1 less that of the adsorbed complex. It's the path's largest rise from a minimum to a later saddle. The path itself starts 0.26 eV above the latter, and no barrier between those two was calculated.", "eV": {"r²SCAN+rVV10": 1.05, "HSE06-D3(BJ)": 1.08, "rev-vdW-DF2": 1.03, "RPBE": 1.06}, "agreement": "The slab's 3 methods with dispersion span 0.05 eV, or 5% of r²SCAN+rVV10's value.", "zero_point_term_to_add_eV": {"r²SCAN+rVV10": 0.03}}, {"quantity": "saddle's energy from the gas", "definition": "The energy of saddle 1 less that of the reactants apart. It's negative where the saddle lies below the gas's level.", "eV": {"r²SCAN+rVV10": 0.11, "HSE06-D3(BJ)": 0.22, "rev-vdW-DF2": 0.11, "RPBE": 0.51}, "agreement": "The slab's 3 methods with dispersion agree on the sign, and span 0.11 eV, or 100% of r²SCAN+rVV10's value. RPBE, without dispersion, has the same sign as r²SCAN+rVV10.", "zero_point_term_to_add_eV": {"r²SCAN+rVV10": 0.13}}, {"quantity": "reverse barrier, with further reactions", "definition": "The energy of saddle 1 less that of intermediate 2. It's the largest such rise on the way back from the path's end. It isn't that of the equation as written, since other bonds have changed too (in intermediate 2, Si46–N55 and N48–Si62 parted).", "eV": {"r²SCAN+rVV10": 2.01, "HSE06-D3(BJ)": 1.88, "rev-vdW-DF2": 1.87, "RPBE": 2.12}, "agreement": "The slab's 3 methods with dispersion span 0.14 eV, or 7% of r²SCAN+rVV10's value.", "zero_point_term_to_add_eV": {"r²SCAN+rVV10": -0.03}}, {"quantity": "adsorption energy", "definition": "The energy of the adsorbed complex less that of the reactants apart. It's negative where the gas binds, and includes a proton's move to a base. Only places near the reacting sites were searched.", "eV": {"r²SCAN+rVV10": -0.93, "HSE06-D3(BJ)": -0.86, "rev-vdW-DF2": -0.92, "RPBE": -0.54}, "agreement": "The slab's 3 methods with dispersion agree on the sign, and span 0.07 eV, or 8% of r²SCAN+rVV10's value. RPBE, without dispersion, has the same sign as r²SCAN+rVV10.", "zero_point_term_to_add_eV": {"r²SCAN+rVV10": 0.1}}, {"quantity": "reaction energy, with further reactions", "definition": "The energy of the products apart less that of the reactants apart. It's negative where the step releases energy. The surface after was relaxed from this path's end, and may not be in its lowest form. It isn't that of the equation as written, since other bonds have changed too (in the surface after the step, Si46–N55 and N48–Si62 parted).", "eV": {"r²SCAN+rVV10": -0.92, "HSE06-D3(BJ)": -0.75, "rev-vdW-DF2": -0.88, "RPBE": -1.44}, "agreement": "The slab's 3 methods with dispersion agree on the sign, and span 0.17 eV, or 18% of r²SCAN+rVV10's value. RPBE, without dispersion, has the same sign as r²SCAN+rVV10.", "zero_point_term_to_add_eV": {"r²SCAN+rVV10": 0.04}}, {"quantity": "reaction energy to the lowest product found", "definition": "The same equation's energy, to the lowest product of a separate search over sites and conformers, which a learned potential proposed and DFT relaxed. No path to that product was calculated. This case's series take this value. Its route or site: directly. In it Si62 is bonded to F106, N68, N56 and N48; F106 is bonded to Si62.", "eV": {"r²SCAN+rVV10": -1.01, "HSE06-D3(BJ)": -0.89, "rev-vdW-DF2": -0.92, "RPBE": -1.11}, "agreement": "The slab's 3 methods with dispersion agree on the sign, and span 0.12 eV, or 12% of r²SCAN+rVV10's value. RPBE, without dispersion, has the same sign as r²SCAN+rVV10."}, {"quantity": "reaction energy before anything leaves, with further reactions", "definition": "The energy of the path's end less that of the reactants apart. It isn't that of the equation as written, since other bonds have changed too (in the path's end, Si46–N55 and N48–Si62 parted).", "eV": {"r²SCAN+rVV10": -1.5, "HSE06-D3(BJ)": -1.35, "rev-vdW-DF2": -1.46, "RPBE": -1.65}, "agreement": "The slab's 3 methods with dispersion agree on the sign, and span 0.15 eV, or 10% of r²SCAN+rVV10's value. RPBE, without dispersion, has the same sign as r²SCAN+rVV10.", "zero_point_term_to_add_eV": {"r²SCAN+rVV10": 0.12}}, {"quantity": "desorption energy of what leaves, with further reactions", "definition": "The energy of the products apart less that of the path's end. It includes the surface's relaxation afterwards, and no barrier to it was searched for. It isn't that of the equation as written, since other bonds have changed too (in the surface after the step, Si46–N55 and N48–Si62 parted; in the path's end, Si46–N55 and N48–Si62 parted).", "eV": {"r²SCAN+rVV10": 0.58, "HSE06-D3(BJ)": 0.6, "rev-vdW-DF2": 0.58, "RPBE": 0.21}, "agreement": "The slab's 3 methods with dispersion agree on the sign, and span 0.02 eV, or 3% of r²SCAN+rVV10's value. RPBE, without dispersion, has the same sign as r²SCAN+rVV10.", "zero_point_term_to_add_eV": {"r²SCAN+rVV10": -0.07}}], "rate_constants": {"about": "log₁₀ of rates in s⁻¹ over one saddle at one site, by harmonic transition-state theory. Each takes its method's energies, and r²SCAN+rVV10's quantum vibrations of the atoms that the zero-point terms cover, with those under 50 cm⁻¹ raised to that. The spread is that of the methods with dispersion. It isn't the whole error, since tunnelling, other paths, anharmonic motion and the other atoms' entropy are left out. None is given where a barrier is too low for the theory, or from a molecule that the method binds by under 3kT. They haven't been checked against measurements, and aren't rates of growth or etching.", "tables": [{"of": "From the gas over saddle 1. It's for a free site and an ideal gas at 1 Torr, and holds while adsorbed molecules mostly desorb again. None is given where they would mostly fill the site.", "rates": [{"celsius": 250, "log10_per_second": {"r²SCAN+rVV10": 0.1, "HSE06-D3(BJ)": -0.9, "rev-vdW-DF2": 0.2, "RPBE": -3.7}, "spread_in_decades": 1.1}, {"celsius": 600, "log10_per_second": {"r²SCAN+rVV10": 0.9, "HSE06-D3(BJ)": 0.2, "rev-vdW-DF2": 0.9, "RPBE": -1.4}, "spread_in_decades": 0.7}]}, {"of": "From the adsorbed complex over saddle 1. ", "rates": [{"celsius": 25, "log10_per_second": {"r²SCAN+rVV10": -5.5, "HSE06-D3(BJ)": -6.0, "rev-vdW-DF2": -5.2, "RPBE": -5.6}, "spread_in_decades": 0.8}, {"celsius": 250, "log10_per_second": {"r²SCAN+rVV10": 2.4, "HSE06-D3(BJ)": 2.1, "rev-vdW-DF2": 2.6, "RPBE": 2.3}, "spread_in_decades": 0.5}, {"celsius": 600, "log10_per_second": {"r²SCAN+rVV10": 6.6, "HSE06-D3(BJ)": 6.4, "rev-vdW-DF2": 6.7, "RPBE": 6.5}, "spread_in_decades": 0.3}]}]}, "notes": ["In the adsorbed complex a proton is already shared or has passed to a base, and no other bond has changed. That is the lowest state found before the highest saddle.", "Where two minima follow each other on the path, the saddle between them wasn't located. They can differ in conformation or in bonding."], "states": {"about": "All of these are r²SCAN+rVV10's, unless a key names another method. An atom's number is its place in the cell, and a bonded neighbour is any atom within about 1.3 times the sum of the covalent radii, which at a saddle can be a mere contact. Energies count from the surface before the step, with any arriving gas far away. An imaginary wavenumber is from DFT's curvature along a direction that the optimiser's model gave, so its size is roughly a lower limit. Stiff vibrations are the harmonic ones above 1300 cm⁻¹, of the atoms around the reacting bonds alone. A slab's gap and edges are those of the whole thin slab at its k-points, surface states and underside included, so they aren't the material's own. Where a molecule has no bound empty level, its LUMO is a state of its box. The dipole is the whole cell's, and is positive where its positive end is on top. Bader's charges are from VASP's smooth valence density, in basins that critic2 found, and in tests lay up to 0.23 e from those of our DFT code (about 6% of Si's, and 10% of H's). ", "in_order": [{"state": "the surface before the step", "is": "a minimum", "lengths_Å": {"Si62–N94": 1.71}, "stiff_vibrations_per_cm": [1531, 3521, 3554, 3645], "bonded_neighbours_Å": {"Si62": "N68 1.71, N94 1.71, N56 1.81, N48 1.85", "N94": "H95 1.01, H96 1.01, Si62 1.71"}, "bader_charges_e": {"Si62": 3.07, "N94": -1.69}, "gap_eV": {"r²SCAN+rVV10": 3.74, "HSE06-D3(BJ)": 4.34}, "band_edges_from_the_vacuum_eV": {"r²SCAN+rVV10": {"highest_filled": -4.52, "lowest_empty": -0.78}, "HSE06-D3(BJ)": {"highest_filled": -5.17, "lowest_empty": -0.83}}, "dipole_e_Å": 0.48}, {"state": "the arriving gas", "is": "a molecule of HF", "lengths_Å": {"F106–H107": 0.92}, "stiff_vibrations_per_cm": [4055], "bonded_neighbours_Å": {"F106": "H107 0.92", "H107": "F106 0.92"}, "bader_charges_e": {"F106": -0.77, "H107": 0.77}, "homo_lumo_gap_eV": {"r²SCAN+rVV10": 9.72, "HSE06-D3(BJ)": 10.73}}, {"state": "the adsorbed complex", "is": "a minimum off the path, the lowest that was found before the step's heavy atoms react, which may lie at another site", "energy_eV": -0.93, "lengths_Å": {"F106–H107": 1.4, "H107–N91": 1.1, "F106–H89": 1.72}, "stiff_vibrations_per_cm": [1329, 1398, 1616, 2102, 3268, 3549, 3591], "bonded_neighbours_Å": {"H89": "N65 1.03", "N91": "H92 1.02, H93 1.05, H107 1.10, Si61 1.81", "F106": "none", "H107": "N91 1.10"}, "bader_charges_e": {"H89": 0.53, "N91": -1.63, "F106": -0.81, "H107": 0.6, "sum over the atoms from the gas": -0.22}, "gap_eV": {"r²SCAN+rVV10": 3.85, "HSE06-D3(BJ)": 4.65}, "dipole_e_Å": 0.12, "other_bonds_since_the_reactants": "N91–H107 formed"}, {"state": "the path's start", "is": "a minimum", "energy_eV": -0.68, "lengths_Å": {"Si62–F106": 3.4, "N94–H107": 1.57, "F106–H107": 0.99, "Si62–N94": 1.76}, "stiff_vibrations_per_cm": [1530, 2677, 3434, 3563, 3575], "bonded_neighbours_Å": {"Si62": "N68 1.70, N94 1.76, N56 1.80, N48 1.84", "N94": "H95 1.01, H96 1.02, Si62 1.76", "F106": "H107 0.99", "H107": "F106 0.99"}, "bader_charges_e": {"Si62": 3.06, "N94": -1.63, "F106": -0.81, "H107": 0.71, "sum over the atoms from the gas": -0.1}, "gap_eV": {"r²SCAN+rVV10": 3.84, "HSE06-D3(BJ)": 4.59}, "dipole_e_Å": 0.08}, {"state": "saddle 1", "is": "a saddle", "energy_eV": 0.11, "lengths_Å": {"Si62–F106": 2.34, "N94–H107": 1.06, "F106–H107": 1.59, "Si62–N94": 1.83}, "angles_deg": {"H107–F106–Si62": 64, "N94–Si62–F106": 70, "F106–H107–N94": 131, "Si62–N94–H107": 95}, "imaginary_wavenumber_per_cm": 243, "stiff_vibrations_per_cm": [1572, 1615, 2842, 3140, 3332, 3520], "bonded_neighbours_Å": {"Si62": "N68 1.69, N56 1.76, N94 1.83, N48 1.94", "N94": "H95 1.03, H96 1.03, H107 1.06, Si62 1.83", "F106": "none", "H107": "N94 1.06"}, "bader_charges_e": {"Si62": 3.04, "N94": -1.61, "F106": -0.85, "H107": 0.58}, "gap_eV": {"r²SCAN+rVV10": 3.87, "HSE06-D3(BJ)": 4.66}, "dipole_e_Å": 0.13}, {"state": "intermediate 1", "is": "a minimum", "energy_eV": -1.13, "lengths_Å": {"Si62–F106": 1.61, "N94–H107": 1.02, "F106–H107": 2.47, "Si62–N94": 1.82}, "other_bonds_since_the_reactants": "N48–Si62 parted"}, {"state": "intermediate 2", "is": "a minimum", "energy_eV": -1.9, "lengths_Å": {"Si62–F106": 1.6, "N94–H107": 1.02, "F106–H107": 2.53, "Si62–N94": 1.83}, "stiff_vibrations_per_cm": [1464, 1628, 1639, 2422, 2702, 2972, 3486], "bonded_neighbours_Å": {"Si62": "F106 1.60, N68 1.68, N56 1.70, N94 1.83", "N94": "H107 1.02, H95 1.05, H96 1.08, Si62 1.83", "F106": "Si62 1.60", "H107": "N94 1.02"}, "bader_charges_e": {"Si62": 3.13, "N94": -1.6, "F106": -0.86, "H107": 0.48}, "gap_eV": {"r²SCAN+rVV10": 3.77, "HSE06-D3(BJ)": 4.31}, "dipole_e_Å": 0.39, "other_bonds_since_the_reactants": "Si46–N48 formed, and Si46–N55 and N48–Si62 parted"}, {"state": "saddle 2", "is": "a saddle", "energy_eV": -0.93, "lengths_Å": {"Si62–F106": 1.6, "N94–H107": 1.02, "F106–H107": 2.59, "Si62–N94": 2.88}, "angles_deg": {"H107–F106–Si62": 99, "N94–Si62–F106": 69, "F106–H107–N94": 89, "Si62–N94–H107": 101}, "stiff_vibrations_per_cm": [1320, 1646, 1660, 2041, 3417, 3538, 3558], "bonded_neighbours_Å": {"Si62": "F106 1.60, N68 1.67, N56 1.72, N67 1.93", "N94": "H107 1.02, H96 1.02, H95 1.02", "F106": "Si62 1.60", "H107": "N94 1.02"}, "bader_charges_e": {"Si62": 3.11, "N94": -1.29, "F106": -0.86, "H107": 0.43}, "gap_eV": {"r²SCAN+rVV10": 4.06, "HSE06-D3(BJ)": 4.72}, "dipole_e_Å": 0.22, "other_bonds_since_the_reactants": "Si46–N48 and Si62–N67 formed, and Si46–N55 and N48–Si62 parted"}, {"state": "the path's end", "is": "a minimum", "energy_eV": -1.5, "lengths_Å": {"Si62–F106": 1.61, "N94–H107": 1.02, "F106–H107": 3.34, "Si62–N94": 4.74}, "stiff_vibrations_per_cm": [1657, 1678, 2749, 3322, 3482, 3538], "bonded_neighbours_Å": {"Si62": "F106 1.61, N68 1.62, N56 1.74, N67 1.92", "N94": "H96 1.02, H107 1.02, H95 1.03", "F106": "Si62 1.61", "H107": "N94 1.02"}, "bader_charges_e": {"Si62": 3.09, "N94": -1.3, "F106": -0.86, "H107": 0.42}, "gap_eV": {"r²SCAN+rVV10": 4.08, "HSE06-D3(BJ)": 4.7}, "dipole_e_Å": 0.28, "other_bonds_since_the_reactants": "Si46–N48, N55–H87 and Si62–N67 formed, and Si46–N55, N48–Si62 and N68–H87 parted"}, {"state": "the surface after the step", "is": "a minimum", "lengths_Å": {"Si62–F106": 1.6}, "stiff_vibrations_per_cm": [2741], "bonded_neighbours_Å": {"Si62": "F106 1.60, N68 1.62, N56 1.74, N67 1.92", "F106": "Si62 1.60"}, "bader_charges_e": {"Si62": 3.09, "F106": -0.86}, "gap_eV": {"r²SCAN+rVV10": 4.15, "HSE06-D3(BJ)": 4.85}, "band_edges_from_the_vacuum_eV": {"r²SCAN+rVV10": {"highest_filled": -5.12, "lowest_empty": -0.98}, "HSE06-D3(BJ)": {"highest_filled": -5.77, "lowest_empty": -0.92}}, "dipole_e_Å": 0.13, "other_bonds_since_the_reactants": "Si46–N48, N55–H87 and Si62–N67 formed, and Si46–N55, N48–Si62 and N68–H87 parted"}, {"state": "the leaving gas", "is": "a molecule of NH₃", "lengths_Å": {"N94–H107": 1.01}, "stiff_vibrations_per_cm": [1665, 1666, 3453, 3574, 3577], "bonded_neighbours_Å": {"N94": "H96 1.01, H107 1.01, H95 1.01", "H107": "N94 1.01"}, "bader_charges_e": {"N94": -1.24, "H107": 0.42}, "homo_lumo_gap_eV": {"r²SCAN+rVV10": 6.21, "HSE06-D3(BJ)": 6.75}}]}, "structures": {"about": "Positions in Å of the reacting groups and the atoms that hold them, with the vacuum along +z. The minima and saddles are r²SCAN+rVV10's. The slab is periodic in its plane, so two bonded atoms may be printed a cell apart.", "the path's start": "N48 7.77 2.47 11.45; N56 4.73 1.27 12.22; Si62 6.44 1.75 12.51; N67 4.67 -1.57 12.59; N68 7.37 0.37 12.88; N94 6.23 2.71 13.96; H95 5.27 2.92 14.21; H96 6.85 3.51 14.07; F106 7.28 1.21 15.76; H107 6.79 1.79 15.11", "saddle 1": "N48 7.75 2.46 11.46; N56 4.74 1.28 12.13; Si62 6.40 1.63 12.60; N67 4.69 -1.56 12.59; N68 7.50 0.39 12.90; N94 6.19 2.94 13.85; H95 5.47 3.61 13.56; H96 7.09 3.40 14.07; F106 5.66 0.70 14.61; H107 5.85 2.28 14.61", "saddle 2": "N48 8.08 2.11 11.16; N56 4.50 1.02 12.31; Si62 5.67 0.13 13.20; N67 4.62 -1.44 12.79; N68 7.30 0.04 12.86; N94 5.77 2.72 14.45; H95 4.81 3.04 14.32; H96 6.38 3.52 14.29; F106 5.41 0.01 14.77; H107 5.86 2.47 15.43", "the path's end": "N48 8.12 2.10 11.14; N56 4.51 1.04 12.33; Si62 5.71 0.09 13.14; N67 4.62 -1.45 12.79; N68 7.31 0.07 12.86; N94 4.74 4.47 14.65; H95 3.76 4.68 14.46; H96 4.94 4.85 15.58; F106 5.39 0.18 14.71; H107 4.81 3.46 14.75"}, "notes_on_the_results": {"doubts": ["By intermediate 1, N48–Si62 parted too. The equation doesn't show that, and the energies include it.", "By intermediate 2, Si46–N55 parted too. The equation doesn't show that, and the energies include it.", "By the path's end, N68–H87 parted too. The equation doesn't show that, and the energies include it."]}, "run_times": ["search for the step's paths with the learned potential PET-MAD and D3(BJ) (107 atoms): 12,264 s on 16 vCPUs (AMD EPYC).", "starts for a second search with the learned potential PET-MAD and D3(BJ) (107 atoms): 341 s on 8 vCPUs (AMD EPYC).", "searches for saddles and their ends with a learned potential, and not DFT (107 atoms): 75 s on one shared H100.", "r²SCAN+rVV10 relaxation in VASP, with the learned potential PET-MAD choosing the steps, 15 runs (103 to 107 atoms): 186 to 661 s each on 32 vCPUs (AMD EPYC, Intel Xeon).", "r²SCAN+rVV10 single point in VASP, after a rough start in RPBE, 17 runs (103 to 107 atoms): 155 to 269 s each on 32 vCPUs (AMD EPYC, Intel Xeon).", "r²SCAN+rVV10 relaxation of a molecule in VASP, with the learned potential PET-MAD choosing the steps, 3 runs (2 to 4 atoms): 79 to 112 s each on 8 vCPUs (AMD EPYC).", "r²SCAN+rVV10 single point of a molecule in VASP, after a rough start in RPBE, 3 runs (2 to 4 atoms): 93 to 98 s each on 8 vCPUs (AMD EPYC, Intel Xeon).", "r²SCAN+rVV10 search for saddles and their ends in VASP, with the learned potential PET-MAD choosing the steps (107 atoms): 6,275 s on 32 vCPUs (Intel Xeon).", "search for the lowest product with the learned potential PET-MAD and D3(BJ) (107 atoms): 353 s on 16 vCPUs (AMD EPYC).", "first guesses at the step's saddles with the learned potential PET-MAD and D3(BJ) (107 atoms): 371 s on 16 vCPUs (AMD EPYC).", "relaxations with a learned potential, and not DFT (103 atoms): 22 s on one shared H100.", "checks of the proposed structures with the learned potential PET-MAD and D3(BJ) (107 atoms): 44 s on 8 vCPUs (Intel Xeon).", "rev-vdW-DF2 single point in VASP, after a rough start in RPBE, 9 runs (103 to 107 atoms): 102 to 186 s each on 16 vCPUs (AMD EPYC, Intel Xeon).", "RPBE single point in VASP, after a rough start in RPBE, 9 runs (103 to 107 atoms): 92 to 210 s each on 16 vCPUs (AMD EPYC, Intel Xeon).", "HSE06-D3(BJ) single point in VASP, after a rough start in RPBE, 9 runs (103 to 107 atoms): 169 to 384 s each on 32 vCPUs (AMD EPYC, Intel Xeon).", "rev-vdW-DF2 single point of a molecule in VASP, after a rough start in RPBE, 2 runs (2 to 4 atoms): 29 to 34 s each on 8 vCPUs (AMD EPYC).", "RPBE single point of a molecule in VASP, after a rough start in RPBE, 2 runs (2 to 4 atoms): 18 to 20 s each on 8 vCPUs (AMD EPYC).", "HSE06-D3(BJ) single point of a molecule in VASP, after a rough start in RPBE, 2 runs (2 to 4 atoms): 26 to 30 s each on 8 vCPUs (AMD EPYC).", "r²SCAN+rVV10 force constants by finite differences in VASP, 8 runs (103 to 107 atoms): 1,201 to 4,611 s each on 32 vCPUs (AMD EPYC, Intel Xeon).", "r²SCAN+rVV10 force constants by finite differences in VASP, 2 runs (2 to 4 atoms): 263 to 478 s each on 8 vCPUs (AMD EPYC).", "search for adsorbed complexes with the learned potential PET-MAD and D3(BJ) (107 atoms): 660 s on 16 vCPUs (AMD EPYC)."]}